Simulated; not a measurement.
{"formula": "LaOBr", "space_group": "P4/nmm", "property": "an insulator's quasiparticle gap, as photoemission measures it", "method": {"name": "G₀W₀, starting from the crystal as relaxed in r²SCAN", "program": "dft", "settings": {"start": "r²SCAN"}, "as_run": ["G₀W₀ from r²SCAN, by the DFT code, on the structure that r²SCAN relaxed in the DFT code, with the screening's full dependence on frequency and without spin–orbit coupling or phonons. G₀W₀'s gap includes the effect of the self-energy's off-diagonal terms."], "by_quantity": ["band gap, least direct gap: G₀W₀ from r²SCAN"], "in_general": "One step of many-body perturbation theory corrects a starting functional's band edges for screened exchange and correlation. Excitons, phonons and spin–orbit coupling, which usually lower absorption edges, are left out. Started from r²SCAN it averaged 0.1 eV above 24 simple solids' measured gaps, and started from HSE06 0.3, scattering by 0.2. Those tests extrapolated the basis, where this calculation takes the DFT code's correction for it, and their errors needn't hold where compact d or f levels form a band edge. None of these tests had the self-energy's off-diagonal terms. The DFT code calculates the quasiparticle levels. Our own scripts extrapolate them in k-points, apply the DFT code's correction for the incomplete basis and the effect of its off-diagonal terms, interpolate the corrections onto the crystal's denser bands, and for heavy atoms may estimate spin–orbit coupling from its effect in r²SCAN."}, "caution": "Some of these results are doubtful; see the notes after them.", "structure": {"origin_choice": 2, "cell": {"a": 4.142, "c": 7.647}, "sites": [["La", "2c", 0.25, 0.25, 0.1572], ["O", "2a", 0.75, 0.25, 0], ["Br", "2c", 0.25, 0.25, 0.6427]], "relaxed_in": "r²SCAN", "starting_structure": "a measured one from the Crystallography Open Database"}, "values": {"band_gap_by_G₀W₀_from_r²SCAN_in_eV": 6.2, "least_direct_gap_by_G₀W₀_from_r²SCAN_in_eV": 6.2, "excess_of_the_least_direct_gap_over_the_band_gap_by_G₀W₀_from_r²SCAN_in_eV": 0}, "notes_on_the_results": {"notes": ["G₀W₀ from r²SCAN, by the DFT code, on the structure that r²SCAN relaxed in the DFT code, with the screening's full dependence on frequency and without spin–orbit coupling or phonons. G₀W₀'s gap includes the effect of the self-energy's off-diagonal terms.", "Band gap by G₀W₀: 6.20 eV, direct, at Γ. Other k-points, in another valley or along a flat band, lie so near an edge in energy that whether the gap is direct is too close to tell. Taken at face value, the valence band is 0.07 eV lower at a point near k = (0.12, 0, 0.33) than at Γ. Here k is in the reciprocal axes of the conventional cell.", "In r²SCAN, G₀W₀'s two edge states lie 4.29 eV apart. With bare exact exchange in place of r²SCAN's exchange and correlation they would lie 15.3 eV apart, so screening and the bands' mixing together take back 9.1 eV. The quasiparticles' weights Z are 0.79 at the top and 0.80 at the bottom.", "Convergence: 64 k-points, with the screening and the empty bands cut off at 100 eV, give an unconverged 6.80 eV between the two states that form the edges once the basis is corrected, but before the bands mix. Extrapolating the mesh, from 32 and 64 points, changes that by −0.01 eV. The DFT code's own correction for the incomplete basis, taken from two further runs on that finer mesh, one without it and one with it and with the program's own choice of bands and screening cutoff, changes it by −0.12 eV. The self-energy's off-diagonal terms, which let the bands mix, are from one more run on that mesh, with more bands, and change the gap by −0.48 eV. The numerical error is about ±0.26 eV, mostly from the basis. That error's share from the basis isn't measured for this crystal, but is taken as 40% of the correction, and at least 0.25 eV. That of the mixing is taken as 1% of the gap.", "r²SCAN can mix the empty f levels of La with the d levels, which the off-diagonal terms can undo. The weights Z, the gaps between the same states and any remark on the bands' order are for the states before they mix. The compact f levels of La converge very slowly with the basis in GW, so where they form a band edge, the gap rests on the DFT code's correction for that basis, and may be off by a few tenths of an eV. Spin–orbit coupling narrows r²SCAN's gap by 0.14 eV, and with its effect on each edge G₀W₀ would give about 6.06 eV.", "The self-energy's off-diagonal terms, which G₀W₀ usually leaves out, are included here. They change its band gap by −0.48 eV, and that figure may be off by an amount that isn't measured for this crystal."], "on_the_method": {"caveats": ["r²SCAN can mix the empty f levels of La with the d levels, which the off-diagonal terms can undo. The weights Z, the gaps between the same states and any remark on the bands' order are for the states before they mix. The compact f levels of La converge very slowly with the basis in GW, so where they form a band edge, the gap rests on the DFT code's correction for that basis, and may be off by a few tenths of an eV.", "The self-energy's off-diagonal terms, which G₀W₀ usually leaves out, are included here. They change its band gap by −0.48 eV, and that figure may be off by an amount that isn't measured for this crystal.", "The numerical error is about ±0.26 eV, mostly from the basis. That error's share from the basis isn't measured for this crystal, but is taken as 40% of the correction, and at least 0.25 eV. That of the mixing is taken as 1% of the gap."], "uncertainty_of_the_calculation": {"band gap": "0.26 eV"}}}, "run_times": {"this_calculation": ["G₀W₀@r²SCAN quasiparticle energies with their ground state, 2 runs (6 atoms, 322 bands, 100 eV screening cutoff): 29 s (32 k-points) and 63 s (64 k-points) on 4 vCPUs (AMD EPYC).", "G₀W₀@r²SCAN quasiparticle energies without the basis correction, with their ground state (6 atoms, 64 k-points, 322 bands, 100 eV screening cutoff): 59 s on 4 vCPUs (Intel Xeon).", "G₀W₀@r²SCAN quasiparticle energies with the basis correction, with their ground state (6 atoms, 64 k-points, 240 bands, 100 eV screening cutoff): 2.2 min on 4 vCPUs (Intel Xeon).", "G₀W₀@r²SCAN quasiparticle energies with the basis correction and off-diagonal terms, with their ground state (6 atoms, 64 k-points, 272 bands, 100 eV screening cutoff): 2.5 min on 4 vCPUs (Intel Xeon).", "r²SCAN single point with band energies (6 atoms, 64 k-points, bands at 8 k-points): 4 s on 4 vCPUs (Intel Xeon 6975P-C).", "r²SCAN+SOC single point with band energies (6 atoms, 64 k-points, with a search for the band edges over many further k-points): 5 s on 16 vCPUs (AMD EPYC).", "Together these used 30 vCPU-minutes."]}}